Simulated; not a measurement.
{"formula": "Ca4Ni2Zn3", "space_group": "C2/m", "property": "electric field gradients and quadrupole couplings", "method": {"name": "r²SCAN", "program": "our DFT code", "known_error": "In our tests on 74 crystals, 83 quadrupole couplings of various elements lay typically 10% from the measured ones, and within 25% four times in five, though small ones can be far off."}, "notes": ["The gradients are for atoms at rest. Vzz is the tensor's principal value of largest size. A coupling is the size of eQVzz/h, for the isotope's tabulated quadrupole moment Q (Stone, IAEA, INDC(NDS)-0833, 2021). A site's number counts its element's sites in the structure's order.", "The gradient at Ni is less sure than the known error says. In our repeats of gradients over 0.3 × 10²¹ V/m² that passed our other checks, our DFT code's and VASP's sizes differed by over a quarter at 17 of 48 sites of Ni and 12 of 44 of Ir, against 4% of all others."], "caution": "Some of these results are doubtful; see the notes after them.", "structure": {"cell": {"a": 15.442, "b": 3.921, "c": 7.085, "beta": 109.49}, "sites": [["Ca", "4i", 0.2306, 0, 0.1894], ["Ca", "4i", 0.4253, 0, 0.628], ["Ni", "4i", 0.4127, 0, 0.0481], ["Zn", "2a", 0, 0, 0], ["Zn", "4i", 0.0978, 0, 0.7523]], "relaxed_in": "r²SCAN", "starting_structure": "a calculated one from the Alexandria database"}, "values": {"sites": {"Ca1": {"Vzz_1e21_V_per_m2": 1.82, "asymmetry": 0.63, "isotope": "43Ca", "quadrupole_coupling_size_MHz": 1.8, "highest_NQR_line_MHz": 0.369}, "Ca2": {"Vzz_1e21_V_per_m2": -1.98, "asymmetry": 0.61, "isotope": "43Ca", "quadrupole_coupling_size_MHz": 1.95, "highest_NQR_line_MHz": 0.401}, "Ni": {"Vzz_1e21_V_per_m2": 3.09, "asymmetry": 0.92, "isotope": "61Ni", "quadrupole_coupling_size_MHz": 12.1, "highest_NQR_line_MHz": 6.86}, "Zn1": {"Vzz_1e21_V_per_m2": 6.67, "asymmetry": 0.44, "Vzz_axis": "at 90° to its shortest bond (to Ni)", "isotope": "67Zn", "quadrupole_coupling_size_MHz": 19.7, "highest_NQR_line_MHz": 5.7}, "Zn2": {"Vzz_1e21_V_per_m2": 4.76, "asymmetry": 0.53, "Vzz_axis": "at 90° to its shortest bond (to Ni)", "isotope": "67Zn", "quadrupole_coupling_size_MHz": 14.0, "highest_NQR_line_MHz": 4.01}}}, "ground_state": {"method": "r²SCAN", "program": "our DFT code", "energy_above_hull_meV_per_atom": 13, "magnetic_order": "none"}, "notes_on_the_results": {"notes": ["At Ca1, Ca2 and Ni, a coarser mesh of k-points may change the gradient by up to a quarter, or by 0.04 × 10²¹ V/m² where it is small.", "Where the asymmetry is near 1, Vzz's sign and axis say little."]}, "run_times": {"this_property": ["Our DFT code, r²SCAN single point with electric field gradients, 2 runs (9 atoms): 28 s (972 k-points) and 55 s (2,160 k-points) on 16 vCPUs (AMD EPYC)."]}}